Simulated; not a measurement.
{"formula": "ZnSe", "space_group": "F-43m", "property": "a dopant's or impurity's charge states, levels and formation energy", "of": {"defect": "Ti on Zn's site"}, "series": ["Guests on Zn's site in ZnSe (F-43m)", "Ti on Zn's site in different crystals"], "results": {"r²SCAN": {"method": {"name": "r²SCAN supercell at one k-point, searched from several starting structures in PBEsol, corrected for its size, and set against HSE06's band edges, with the energies of the states that are stable or nearly so from a larger supercell of 128 atoms", "program": "VASP 6.6.1 for the supercells and the alignment of the band edges, and our DFT code for the host's permittivities, gap in HSE06 and competing phases, with our own scripts for the search, the relaxations and the size correction", "known_error": "As it's run here, against 45 measured levels of 3d metals on a site (19 in Si or Ge), this method was 0.21 eV off on average, or 17% of the gap (101% at worst), and mostly too high, where guessing mid-gap is 24% off. Any that it didn't find in the gap (8) count as at its edge. That missed our pass mark, since it often mistook the change from one guest to another. As it's run here, 30 levels of 3d metals were 0.19 eV from measured ones on average, or 22% of their mean depth, and mostly too high. Any that it didn't find in the gap (1) count as at its edge. The tests of the method as it's run here weren't blind: the calculation, and our rules for which values count, were refined after results on those cases had been seen, though nothing was fitted to them. With earlier builds and no larger supercell, a blind test passed our mark on 28 levels of Ti to Cu, nearly all in tetrahedral semiconductors, whose depths were 0.18 eV from measured ones on average (21% of the mean depth), though both in gaps of over 3.5 eV were 0.8 eV too high. Formation energies were checked only for 8 interstitial 3d metals in Si, and were 0.43 eV (16%) from measured ones on average, and mostly too low.", "formation_energies": "They are VASP's, all lowered by 0.05 eV, which is our DFT code's difference from it on single points at a charge of +1, each with its own elements. That is because VASP's PAW files here are lighter."}, "values": {"host_band_gap_in_HSE06_eV": 2.42, "stable_charges": [2, 1, 0], "transition_levels": [{"charges": "+2/+1", "above_valence_band_eV": 0.66, "below_conduction_band_eV": 1.76}, {"charges": "+1/0", "above_valence_band_eV": 1.48, "below_conduction_band_eV": 0.94}], "formation_energy_with_fermi_level_at_valence_band_top_eV": {"+2": -1.06, "+1": -0.4, "0": 1.08}, "formation_energy_with_fermi_level_in_mid_gap_eV": 0.81, "growth_for_these_energies": {"favours_the_defect": "most", "chemical_potentials_from_elements_at_0_K_eV": {"Ti": -0.95, "Zn": -0.01}, "in_equilibrium_with": ["solid TiZn₁₆ from the Materials Project", "solid Ti₃Se₄ from the Materials Project"]}, "unpaired_electrons": {"+2": 0, "+1": 1, "0": 2}}, "bader_charges": {"method": "Bader's partition of r²SCAN's density in our DFT code, on VASP's structures and spins, in units of e. They are usually much smaller than formal charges.", "by_the_cell's_charge": {"+2": {"guest": 1.73, "atom_that_it_replaces": 0.84, "nearest_neighbours": [{"element": "Se", "count": 4, "mean_charge": -0.87, "in_the_perfect_crystal": -0.84}]}, "+1": {"guest": 1.6, "atom_that_it_replaces": 0.84, "nearest_neighbours": [{"element": "Se", "count": 4, "mean_charge": -0.93, "in_the_perfect_crystal": -0.84}]}, "0": {"guest": 1.35, "atom_that_it_replaces": 0.84, "nearest_neighbours": [{"element": "Se", "count": 4, "mean_charge": -0.96, "in_the_perfect_crystal": -0.84}]}}}, "second_code": {"method": "Our DFT code repeated the stable states in r²SCAN as single points on VASP's structures and spins, with its own PAW files and its own energies of the elements. It then searched each for a lower electronic state, with the spin free and the atoms held. The structures, the band edges, any change in a larger supercell and any hydrogen-like estimate are taken from the first calculation, so those aren't checked.", "levels_above_valence_band": {"(+2/+1)": {"VASP_eV": 0.66, "dft_eV": 0.64, "difference_as_percent_of_the_gap": -0.7}, "(+1/0)": {"VASP_eV": 1.48, "dft_eV": 1.48, "difference_as_percent_of_the_gap": 0.3}}, "formation_energy_from_the_elements_in_mid_gap": {"VASP_eV": -0.07, "dft_eV": -0.12}, "search_by_charge": {"+2": "It found no state more than 0.05 eV lower.", "+1": "It found no state more than 0.05 eV lower.", "0": "It found no state more than 0.05 eV lower."}}, "g0w0": {"method": "Our DFT code ran G₀W₀ from r²SCAN, without spin–orbit coupling, on the host's own cell, with a k-mesh of 4×4×4, and on the defect's closed shells, with the supercell's 54 sites and one k-point. A closed shell's quasiparticle gives the level with the atoms held, and our own code corrects that for the cell's size, taking its charge as a point. VASP's energy of the relaxation that follows is added where an electron leaves, and subtracted where one arrives. A level that takes several electrons at once is the mean of its steps. These levels weren't converged in the cell's size or checked against measurements, and a d or f level can depend strongly on the functional from which G₀W₀ starts.", "host's_gap_eV": 2.77, "levels": {"(+2/+1)": {"r²SCAN's_level_as_percent_of_HSE06's_gap": 27, "G₀W₀'s_level_above_its_valence_band_eV": 0.92, "as_percent_of_its_gap": 33, "steps": [{"from_charge": 2, "to_charge": 1, "G₀W₀'s_level_with_the_atoms_held_eV": 1.19, "r²SCAN's_relaxation_energy_eV": 0.29, "change_in_a_larger_supercell_eV": 0.03}]}}}}, "HSE06": {"method": {"name": "HSE06 supercell at one k-point, with the atoms relaxed from where r²SCAN left them after a search in PBEsol, and corrected for its size, with r²SCAN's changes of energy in a larger supercell of 128 atoms", "program": "Our DFT code, after the semilocal runs in VASP 6.6.1, with our own scripts for the search, the relaxations and the size correction", "known_error": "As it's run here, against 45 measured levels of 3d metals on a site (19 in Si or Ge), this method was 0.18 eV off on average, or 16% of the gap (101% at worst), where guessing mid-gap is 24% off. Any that it didn't find in the gap (7) count as at its edge. That missed our pass mark, since it often mistook the change from one guest to another. As it's run here, 30 levels of 3d metals were 0.18 eV from measured ones on average, or 21% of their mean depth. Any that it didn't find in the gap (5) count as at its edge. The tests of the method as it's run here weren't blind: the calculation, and our rules for which values count, were refined after results on those cases had been seen, though nothing was fitted to them."}, "values": {"host_band_gap_eV": 2.42, "stable_charges": [2, 1, 0], "transition_levels": [{"charges": "+2/+1", "above_valence_band_eV": 0.31, "below_conduction_band_eV": 2.11}, {"charges": "+1/0", "above_valence_band_eV": 1.38, "below_conduction_band_eV": 1.04}], "capture_of_a_carrier": {"charge_before": 0, "captures": "hole", "zero_phonon_line_eV": 1.38, "relaxation_energy_eV": 0.28, "mean_phonon_energy_meV": 25, "huang_rhys_factor": 11.2, "classical_barrier_to_nonradiative_capture_eV": 1.07, "emission_peak_if_radiative_eV": 1.1, "emission_width_at_300_K_eV": 0.3}}}, "DD-RSH-CAM": {"method": {"name": "DD-RSH-CAM supercell at one k-point, with the atoms relaxed from where r²SCAN left them after a search in PBEsol, and corrected for its size, with r²SCAN's changes of energy in a larger supercell of 128 atoms", "program": "Our DFT code, after the semilocal runs in VASP 6.6.1, with our own scripts for the search, the relaxations and the size correction", "known_error": "As it's run here, against 42 measured levels of 3d metals on a site (19 in Si or Ge), this method was 0.23 eV off on average, or 19% of the gap (89% at worst), where guessing mid-gap is 24% off. Any that it didn't find in the gap (7) count as at its edge. That missed our pass mark, since it often mistook the change from one guest to another. It gave no value for 3 more. As it's run here, 27 levels of 3d metals were 0.44 eV from measured ones on average, or 51% of their mean depth. We count that as a miss. Any that it didn't find in the gap (7) count as at its edge. It gave no value for 3 more, which may be the harder ones. The tests of the method as it's run here weren't blind: the calculation, and our rules for which values count, were refined after results on those cases had been seen, though nothing was fitted to them."}, "values": {"host_band_gap_eV": 3.08, "stable_charges": [2, 1, 0], "transition_levels": [{"charges": "+2/+1", "above_valence_band_eV": 0.3, "below_conduction_band_eV": 2.79}, {"charges": "+1/0", "above_valence_band_eV": 1.57, "below_conduction_band_eV": 1.51}], "capture_of_a_carrier": {"charge_before": 0, "captures": "hole", "zero_phonon_line_eV": 1.57, "relaxation_energy_eV": 0.32, "mean_phonon_energy_meV": 26, "huang_rhys_factor": 12.1, "classical_barrier_to_nonradiative_capture_eV": 1.25, "emission_peak_if_radiative_eV": 1.26, "emission_width_at_300_K_eV": 0.31}}}}, "formation_energy_from_the_elements_in_mid_gap": {"about": "The guest comes from its element at 0 K, and any atom that it replaces returns to its own, so no compound limits their chemical potentials. The Fermi level is in the middle of HSE06's gap, and each method has its own lowest charge there. The elements have r²SCAN's structures and magnetic orders in each method, but for weak moments and moves worth under 0.05 eV, and any change that r²SCAN found in a larger supercell is added in each. Unless it's noted otherwise, the r²SCAN and rev-vdW-DF2 values are VASP's, shifted by our DFT code's difference from it on single points in r²SCAN. The HSE06 value comes from the same code and supercells as its levels, with no dispersion forces. The rev-vdW-DF2 value comes from single points in VASP on r²SCAN's structures and spins, at each charge within 0.5 eV of the lowest in r²SCAN. HSE06's and rev-vdW-DF2's formation energies haven't been checked against measurements. HSE06's value rests on elemental Ti, and a hybrid is poorly suited to a metal with partly filled d bands.", "r²SCAN": {"program": "VASP, shifted towards our DFT code", "charge": 1, "energy_eV": -0.12}, "HSE06": {"program": "our DFT code", "charge": 1, "energy_eV": -0.3, "by_charge_with_fermi_level_at_valence_band_top_eV": {"+2": -1.82, "+1": -1.51, "0": -0.13}}, "rev-vdW-DF2": {"program": "VASP, shifted towards our DFT code", "charge": 1, "energy_eV": 0.17}, "agreement": {"on_the_sign": "they disagree", "spread_eV": 0.47, "spread_as_percent_of_the_mean_size": 239}}, "explaining_quantities": {"about": "These are for the first supercell, and the charges that came out stable, except those whose energy is only an estimate. Each functional relaxes from the last one's structure, and stops once it's predicted to gain under 8 meV more (16 in r²SCAN, after its first step), so distances may be a few hundredths of an Å off its own minimum, or still the last one's. One k-point can split bonds that should be equal, by as much as 6% for a soft centre in a narrow gap, and so a splitting of that size doesn't show a real distortion. A guest's move off its site may be false too. Orbitals are Kohn–Sham ones at the supercell's one k-point, which misses the band edges, and count from that functional's own valence-band top with no correction for the cell's charge, so they aren't transition levels. The nearest atoms needn't all be bonded.", "host_band_edges_on_r²SCAN's_structure_with_the_mean_potentials_aligned": {"r²SCAN": {"valence_band_top_eV": 0.0, "conduction_band_bottom_eV": 1.86}, "HSE06": {"valence_band_top_eV": -0.34, "conduction_band_bottom_eV": 2.08}}, "host_static_permittivity_in_r²SCAN_principal_values": [9.5, 9.5, 9.5], "r²SCAN": {"moments_and_shares": "within VASP's atomic spheres", "nearest_atoms_of_the_replaced_atom_Å": {"Se": [2.45, 2.45, 2.46, 2.46]}, "by_charge": {"+2": {"no_atom_moved_in_this_functional": true, "nearest_atoms_Å": {"Se": [2.42, 2.42, 2.43, 2.43]}, "guest_off_its_site_Å": 0.07, "largest_move_of_a_host_atom_Å": 0.11, "the_cell's_moment_μB": 0, "highest_filled_orbital": {"eV": -0.21, "percent_on_the_guest": 2}, "lowest_empty_orbital": {"eV": 1.0, "percent_on_the_guest": 82}}, "+1": {"nearest_atoms_Å": {"Se": [2.5, 2.5, 2.51, 2.51]}, "guest_off_its_site_Å": 0.06, "largest_move_of_a_host_atom_Å": 0.08, "the_cell's_moment_μB": 1, "moment_on_the_guest_μB": 0.92, "highest_filled_orbital": {"eV": 0.66, "percent_on_the_guest": 83}, "lowest_empty_orbital": {"eV": 1.25, "percent_on_the_guest": 86}}, "0": {"nearest_atoms_Å": {"Se": [2.56, 2.56, 2.57, 2.57]}, "guest_off_its_site_Å": 0.04, "largest_move_of_a_host_atom_Å": 0.12, "the_cell's_moment_μB": 2, "moment_on_the_guest_μB": 1.61, "highest_filled_orbital": {"eV": 1.57, "percent_on_the_guest": 88}, "lowest_empty_orbital": {"eV": 2.9, "percent_on_the_guest": 20}}}}, "HSE06": {"moments_and_shares": "Hirshfeld's and Voronoi's, in our DFT code", "nearest_atoms_of_the_replaced_atom_Å": {"Se": [2.45, 2.45, 2.46, 2.46]}, "by_charge": {"+2": {"nearest_atoms_Å": {"Se": [2.4, 2.41, 2.41, 2.41]}, "guest_off_its_site_Å": 0.06, "largest_move_of_a_host_atom_Å": 0.12, "the_cell's_moment_μB": 0, "highest_filled_orbital": {"eV": -0.25, "percent_on_the_guest": 1}, "lowest_empty_orbital": {"eV": 1.78, "percent_on_the_guest": 71}}, "+1": {"nearest_atoms_Å": {"Se": [2.48, 2.48, 2.49, 2.49]}, "guest_off_its_site_Å": 0.07, "largest_move_of_a_host_atom_Å": 0.08, "the_cell's_moment_μB": 1, "moment_on_the_guest_μB": 0.93, "highest_filled_orbital": {"eV": -0.09, "percent_on_the_guest": 54}, "lowest_empty_orbital": {"eV": 2.21, "percent_on_the_guest": 74}}, "0": {"nearest_atoms_Å": {"Se": [2.53, 2.53, 2.54, 2.54]}, "guest_off_its_site_Å": 0.04, "largest_move_of_a_host_atom_Å": 0.09, "the_cell's_moment_μB": 2, "moment_on_the_guest_μB": 1.7, "highest_filled_orbital": {"eV": 1.14, "percent_on_the_guest": 76}, "lowest_empty_orbital": {"eV": 3.54, "percent_on_the_guest": 4}}}}, "DD-RSH-CAM": {"moments_and_shares": "Hirshfeld's and Voronoi's, in our DFT code", "nearest_atoms_of_the_replaced_atom_Å": {"Se": [2.45, 2.45, 2.46, 2.46]}, "by_charge": {"+2": {"nearest_atoms_Å": {"Se": [2.39, 2.39, 2.4, 2.4]}, "guest_off_its_site_Å": 0.05, "largest_move_of_a_host_atom_Å": 0.11, "the_cell's_moment_μB": 0, "highest_filled_orbital": {"eV": -0.25, "percent_on_the_guest": 1}, "lowest_empty_orbital": {"eV": 2.47, "percent_on_the_guest": 68}}, "+1": {"nearest_atoms_Å": {"Se": [2.48, 2.48, 2.49, 2.49]}, "guest_off_its_site_Å": 0.07, "largest_move_of_a_host_atom_Å": 0.08, "the_cell's_moment_μB": 1, "moment_on_the_guest_μB": 0.94, "highest_filled_orbital": {"eV": -0.21, "percent_on_the_guest": 1}, "lowest_empty_orbital": {"eV": 2.96, "percent_on_the_guest": 71}}, "0": {"nearest_atoms_Å": {"Se": [2.54, 2.54, 2.54, 2.55]}, "guest_off_its_site_Å": 0.04, "largest_move_of_a_host_atom_Å": 0.1, "the_cell's_moment_μB": 2, "moment_on_the_guest_μB": 1.74, "highest_filled_orbital": {"eV": 0.69, "percent_on_the_guest": 73}, "lowest_empty_orbital": {"eV": 4.2, "percent_on_the_guest": 2}}}}}, "structure": {"host": {"relaxed_in": "r²SCAN", "relaxed_by": "our DFT code", "cell": {"a": 5.667}, "sites": [["Zn", "4a", 0, 0, 0], ["Se", "4c", 0.25, 0.25, 0.25]], "starting_structure": "a measured one from the Crystallography Open Database"}, "defect_in_r²SCAN": {"supercell_vectors_Å": [[-8.5, 0.0, 8.5], [0.0, 8.5, 8.5], [-8.5, 8.5, 0.0]], "the_16_nearest_atoms_from_the_guest_by_charge_Å": {"+2": [["Se", -1.37, 1.44, -1.37], ["Se", 1.37, 1.46, 1.36], ["Se", -1.44, -1.35, 1.42], ["Se", 1.42, -1.35, -1.44], ["Zn", 2.88, -2.81, 0.05], ["Zn", 0.06, -2.82, 2.88], ["Zn", -2.89, -2.81, -0.07], ["Zn", -0.07, -2.81, -2.89], ["Zn", 2.87, 0.02, 2.87], ["Zn", -2.89, 0.14, 2.88], ["Zn", -2.89, 0.02, -2.89], ["Zn", 2.88, 0.14, -2.9], ["Zn", -0.08, 2.96, 2.88], ["Zn", 0.06, 2.95, -2.89], ["Zn", 2.88, 2.96, -0.09], ["Zn", -2.89, 2.96, 0.07]], "+1": [["Se", 1.49, -1.39, -1.44], ["Se", -1.49, -1.4, 1.44], ["Se", 1.45, 1.48, 1.41], ["Se", -1.45, 1.48, -1.42], ["Zn", -0.03, -2.8, -2.87], ["Zn", 0.02, -2.81, 2.87], ["Zn", -2.88, -2.82, -0.05], ["Zn", 2.89, -2.82, 0.03], ["Zn", 2.87, 0.04, 2.86], ["Zn", -2.87, 0.03, -2.87], ["Zn", -2.87, 0.1, 2.87], ["Zn", 2.88, 0.1, -2.88], ["Zn", -0.03, 2.92, 2.85], ["Zn", 0.03, 2.92, -2.86], ["Zn", -2.86, 2.92, 0.04], ["Zn", 2.86, 2.93, -0.04]], "0": [["Se", 1.48, -1.46, -1.49], ["Se", -1.49, -1.46, 1.48], ["Se", 1.47, 1.51, 1.47], ["Se", -1.47, 1.5, -1.47], ["Zn", 2.86, -2.82, 0.0], ["Zn", 0.0, -2.82, 2.86], ["Zn", -0.01, -2.82, -2.86], ["Zn", -2.86, -2.82, -0.01], ["Zn", 2.85, 0.03, 2.85], ["Zn", -2.86, 0.04, 2.85], ["Zn", 2.85, 0.04, -2.86], ["Zn", -2.86, 0.03, -2.86], ["Zn", -0.01, 2.89, 2.84], ["Zn", 2.84, 2.89, -0.01], ["Zn", -2.85, 2.89, 0.0], ["Zn", 0.0, 2.89, -2.85]]}}}, "notes": {"on all the methods": ["Charges from +2 to −2 were calculated, in a supercell of 54 atoms whose images lie 12.0 Å apart. There, at one mean-value k-point, away from Γ, VASP relaxed 37 defect structures with PBEsol, and then, with r²SCAN, the best at each charge that the defect held. A relaxation stops, often at its first step in the second functional, once it is predicted to gain under 4 meV more in the first or 8 meV in the second (16 after its first step), and that gain is counted. One that runs out of steps may have up to 50 meV left. The size correction (after Kumagai and Oba) uses a static permittivity of 9.5. Of the structures in PBEsol, 12 began from random distortions, at charges of +2, +1 and 0. Where PBEsol left other forms near the best there, the lowest few were relaxed in r²SCAN too. Last, one in PBEsol began from the best structure of a nearby charge. That stage found no clearly lower state that is counted.", "Only the nearest neighbours are listed, so longer bonds may be left out.", "Every value leaves out spin–orbit coupling, which in r²SCAN narrows the host's gap by 0.12 eV (7%).", "The host was relaxed with its symmetry kept. On a coarser k-mesh that both codes took, VASP's gap with the supercell's PAW files differs from our DFT code's in HSE06 by −0.020 eV (−0.8%), and in DD-RSH-CAM by −0.033 eV (−1.1%).", "DD-RSH-CAM's share of exact exchange comes from the electronic permittivity in r²SCAN, and wasn't made self-consistent. Fitted to the screening in the random-phase approximation on r²SCAN's bands, its inverse range is 1.23 Å⁻¹.", "The search can still miss a lower structure. In 91 settled defects of a random sample, twelve further random starting structures at each charge that they held lowered the least energy at some Fermi level by over 0.1 eV in 11, in r²SCAN's first supercell. The median of those falls was 0.4 eV (17% of the gap), and the largest 1.9 eV. Counting unstable charges too, 27 of 424 states fell by over 0.1 eV. This record's values include no such further random structures.", "To scale any error here, 0.1 eV is 4.1% of this crystal's gap in HSE06. The tests and other runs of ours that the methods' notes cite mostly used earlier builds of the programs."], "on r²SCAN": ["Aligned by the mean electrostatic potential, HSE06's valence-band top lies 0.34 eV below r²SCAN's, and its conduction-band bottom 0.22 eV above r²SCAN's, whose gap is 1.86 eV with the supercell's settings. Unless it is said below, a deep level stays put while those edges move, so its depth changes by that edge's shift.", "With r²SCAN, VASP also relaxed the states that are stable or nearly so in a larger supercell, of 128 atoms whose images lie 16.0 Å apart, and corrected them likewise. That changed their energies by −0.01 eV at +2, +0.02 eV at +1 and 0.00 eV at 0. The results include those changes, while the structures and the relaxation that follows a capture are the first cell's. Any other charge takes the change of the nearest one that was repeated. Counting from the valence-band top, the first cell alone gave (+2/+1) at 0.63 eV; (+1/0) at 1.50 eV.", "At a charge of +2, it has 4 Se at 2.42 Å, where Zn had 4 Se at 2.45 Å. At a charge of +1, with one unpaired electron and 89% of the atoms' spin on one Ti, it has 4 Se at 2.50 Å, where Zn had 4 Se at 2.45 Å. At a charge of 0, with two unpaired electrons and 91% of the atoms' spin on one Ti, it has 4 Se at 2.56 Å, where Zn had 4 Se at 2.45 Å.", "Of that relaxation, 0.10 eV is the correction for the cell's size, mostly for the ions' polarisation beyond it. The motion and its forces are only those within the cell. By the forces that set off that motion, the phonons' mean energy is 25 meV, and so the Huang–Rhys factor is 12. That makes the band 0.20 eV wide at half its height in the cold, and 0.31 eV at 300 K. The two states' parabolas cross 1.1 eV up, which is the classical barrier to capture without light. Any error in HSE06's gap passes into these energies. Stiff modes rule the phonons' mean energy, so the Huang–Rhys factor is a lower bound. This isn't the light of a transition within Ti's own d or f shells, which wasn't calculated. In our tests of an earlier version of this method in GaN, emission peaks were 0.15 to 0.9 eV too low, or 4 to 26% of its gap.", "Where Ti has a partly filled d or f shell, its levels are less sure, since r²SCAN misplaces such a shell.", "With the Fermi level at the valence-band top, the formation energy is 4.63 eV at a charge of −1 and 7.71 eV at −2. By these runs those charges are never stable, and in a larger cell the defect may not keep them.", "With the Fermi level less than 0.53 eV above the valence-band top its energy is below zero, so it would form until it had pushed the Fermi level back.", "HSE06 often makes so wide a gap too narrow, by a few tenths of an eV or, in the widest, by over 2 eV, so levels may lie further from one edge or both than is given, and one just inside the true gap may be missed. The edges' error also passes into the formation energies of charged states, and of those with a shallow or localised carrier.", "The chemical potentials rest on energies at 0 K in r²SCAN, by our DFT code, of the elements, the host and any competing phases, each relaxed within its symmetry and searched for lower magnetic states in small cells. Those phases were picked from lists of known and predicted crystals by earlier calculations and learned potentials' estimates, so one may have been missed. Unmeasured cells that seem to be only the host with a little of the guest weren't counted."], "on HSE06": ["Our DFT code then relaxed the perfect cell and five of the defect's structures in HSE06, on the same lattice. The perfect cell's atoms hardly moved. The valence-band top is the perfect cell's highest level, moved by HSE06's step from its k-point to the true top, and the gap of 2.4 eV is HSE06's by our DFT code.", "At each structure's end our DFT code searched for a lower electronic state, with the net spin free. The atoms were held in that search, so it can miss a state that is lower only once they have moved. For the states that count it found none more than 0.03 eV lower.", "With r²SCAN, VASP also relaxed the states that are stable or nearly so in a larger supercell, of 128 atoms whose images lie 16.0 Å apart, and corrected them likewise. That changed their energies by −0.01 eV at +2, +0.02 eV at +1 and 0.00 eV at 0. HSE06 wasn't run in that cell, and its energies at those charges are given the same changes. Any other charge takes the change of the nearest one that was repeated.", "As the Fermi level rises through the gap, the defect's charge goes from +2 to +1, then 0. (+2/+1) lies 0.31 eV above the valence-band top and 2.11 eV below the conduction-band bottom. (+1/0) lies 1.38 eV above the valence-band top and 1.04 eV below the conduction-band bottom. No negative state was found to be stable in the gap.", "At a charge of +2, it has 4 Se at 2.41 Å, where Zn had 4 Se at 2.45 Å. At a charge of +1, with one unpaired electron and 91% of the atoms' spin on one Ti, it has 4 Se at 2.49 Å, where Zn had 4 Se at 2.45 Å. At a charge of 0, with two unpaired electrons and 85% of the atoms' spin on one Ti, it has 4 Se at 2.54 Å, where Zn had 4 Se at 2.45 Å.", "In HSE06 some of the charge is in a band at a charge of −1, so that state is left out.", "The defect's own relaxation in HSE06 gained 0.01 eV at +2, 0.01 eV at +1, 0.00 eV at 0 and 0.02 eV at −2.", "At a charge of 0 the defect can capture a hole from the valence-band top, which frees 1.38 eV. The atoms then move, by 1.8 amu^½ Å in mass-weighted distance, and give 0.28 eV to phonons, so the emission peaks at 1.10 eV. Of that relaxation, 0.10 eV is the correction for the cell's size, mostly for the ions' polarisation beyond it. The motion and its forces are only those within the cell. By the forces that set off that motion, the phonons' mean energy is 25 meV, and so the Huang–Rhys factor is 11. That makes the band 0.20 eV wide at half its height in the cold, and 0.30 eV at 300 K. The two states' parabolas cross 1.1 eV up, which is the classical barrier to capture without light. Any error in HSE06's gap passes into these energies. Stiff modes rule the phonons' mean energy, so the Huang–Rhys factor is a lower bound. This isn't the light of a transition within Ti's own d or f shells, which wasn't calculated. This hybrid's light, as it's calculated here, wasn't checked against measurement.", "Where Ti has a partly filled d or f shell, its levels are less sure, since its starting structures and spins come from semilocal functionals, and a hybrid too can misplace such a shell.", "HSE06 often makes so wide a gap too narrow, by a few tenths of an eV or, in the widest, by over 2 eV, so levels may lie further from one edge or both than is given, and one just inside the true gap may be missed."], "on DD-RSH-CAM": ["Our DFT code then relaxed the perfect cell and five of the defect's structures in DD-RSH-CAM, on the same lattice. The perfect cell's atoms hardly moved. The valence-band top is the perfect cell's highest level, moved by DD-RSH-CAM's step from its k-point to the true top, and the gap of 3.1 eV is DD-RSH-CAM's by our DFT code. DD-RSH-CAM's share of exact exchange falls from 100% at short range to 16% at long range, which is the inverse of the crystal's electronic permittivity, and is half way between at 0.4 Å.", "At each structure's end our DFT code searched for a lower electronic state, with the net spin free. The atoms were held in that search, so it can miss a state that is lower only once they have moved. For the states that count it found none more than 0.03 eV lower.", "With r²SCAN, VASP also relaxed the states that are stable or nearly so in a larger supercell, of 128 atoms whose images lie 16.0 Å apart, and corrected them likewise. That changed their energies by −0.01 eV at +2, +0.02 eV at +1 and 0.00 eV at 0. DD-RSH-CAM wasn't run in that cell, and its energies at those charges are given the same changes. Any other charge takes the change of the nearest one that was repeated.", "As the Fermi level rises through the gap, the defect's charge goes from +2 to +1, then 0. (+2/+1) lies 0.30 eV above the valence-band top and 2.79 eV below the conduction-band bottom. (+1/0) lies 1.57 eV above the valence-band top and 1.51 eV below the conduction-band bottom. No negative state was found to be stable in the gap.", "That puts (+2/+1) 1.76 eV and (+1/0) 0.94 eV below HSE06's conduction-band bottom.", "At a charge of +2, it has 4 Se at 2.40 Å, where Zn had 4 Se at 2.45 Å. At a charge of +1, with one unpaired electron and 93% of the atoms' spin on one Ti, it has 4 Se at 2.48 Å, where Zn had 4 Se at 2.45 Å. At a charge of 0, with two unpaired electrons and 87% of the atoms' spin on one Ti, it has 4 Se at 2.54 Å, where Zn had 4 Se at 2.45 Å.", "In DD-RSH-CAM some of the charge is in a band at a charge of −1, so that state is left out.", "The defect's own relaxation in DD-RSH-CAM gained 0.03 eV at +2, 0.01 eV at +1, 0.00 eV at 0 and 0.07 eV at −2.", "At a charge of 0 the defect can capture a hole from the valence-band top, which frees 1.57 eV. The atoms then move, by 1.8 amu^½ Å in mass-weighted distance, and give 0.32 eV to phonons, so the emission peaks at 1.26 eV. Of that relaxation, 0.11 eV is the correction for the cell's size, mostly for the ions' polarisation beyond it. The motion and its forces are only those within the cell. By the forces that set off that motion, the phonons' mean energy is 26 meV, and so the Huang–Rhys factor is 12. That makes the band 0.21 eV wide at half its height in the cold, and 0.31 eV at 300 K. The two states' parabolas cross 1.2 eV up, which is the classical barrier to capture without light. Any error in DD-RSH-CAM's gap passes into these energies. Stiff modes rule the phonons' mean energy, so the Huang–Rhys factor is a lower bound. This isn't the light of a transition within Ti's own d or f shells, which wasn't calculated. This hybrid's light, as it's calculated here, wasn't checked against measurement.", "Where Ti has a partly filled d or f shell, its levels are less sure, since its starting structures and spins come from semilocal functionals, and a hybrid too can misplace such a shell. That near the valence-band top, and at so high a charge, (+2/+1) may not lie in the gap at all, given the error of the correction for the cell's size."]}, "run_times": ["HSE06 single point, with a search for lower states, in our DFT code (54 atoms): 17 s on one H100.", "HSE06 relaxation, with a search for lower states, in our DFT code, 6 runs (54 atoms): 13 to 28 s each on one H200.", "HSE06 band edges of the host in our DFT code (2 atoms): 7 s on 16 vCPUs (AMD EPYC).", "DD-RSH-CAM single point, with a search for lower states, in our DFT code, 2 runs (54 atoms): 27 to 46 s each on one H200.", "DD-RSH-CAM relaxation, with a search for lower states, in our DFT code, 5 runs (54 atoms): 15 to 55 s each on one H200.", "DD-RSH-CAM band edges of the host in our DFT code (2 atoms): 10 s on 16 vCPUs (AMD EPYC).", "DD-RSH-CAM relaxation, with a search for lower states, in our DFT code (54 atoms): 31 s on one H100.", "HSE06 single point, with a search for lower states, in our DFT code (54 atoms): 27 s on one H200.", "HSE06 single point of a reference in our DFT code, 2 runs (2 atoms): 21 to 24 s each on 8 vCPUs (AMD EPYC).", "r²SCAN single point, with a search for lower states, in our DFT code, 4 runs (54 atoms): 35 to 115 s each on 8 vCPUs (AMD EPYC).", "r²SCAN single point of a reference in our DFT code, 2 runs (2 atoms): 4 to 6 s each on 8 vCPUs (AMD EPYC).", "G₀W₀ of the host in our DFT code (2 atoms): 6 s on 16 vCPUs (AMD EPYC).", "G₀W₀ of a doped supercell in our DFT code (54 atoms): 51 s on 16 vCPUs (AMD EPYC)."]}